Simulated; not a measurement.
{"formula": "YInF6", "space_group": "Fm-3m", "property": "elastic stiffness", "method": {"name": "r²SCAN, from the stresses under strains of about 1% with the atoms relaxed, at 0 K", "program": "dft", "known_error": "In our tests of r²SCAN on semiconductors and insulators without moments, the bulk modulus was typically 6% from the measured one (167 crystals), and the shear modulus 4%, mostly too high (57)."}, "notes": ["The constants are the independent ones, in Voigt's notation.", "The first three moduli are a polycrystal's, as Hill's means of Reuss's and Voigt's bounds, and they give the sound speeds and the Debye temperature. The hydrostatic bulk modulus is a single crystal's, in the limit of zero pressure. The minimum conductivity is Cahill's estimate of what vibrations alone would carry in the same solid fully disordered, at high temperature, and isn't the crystal's.", "An elastically stable crystal can still have unstable vibrations.", "The remaining notes are on the crystal's structure and ground state.", "The gap of a halide in r²SCAN is typically 25 to 35% too narrow, by our tests."], "caution": "Some of these results are doubtful; see the notes after them.", "structure": {"cell": {"a": 8.488}, "sites": [["Y", "4a", 0, 0, 0], ["In", "4b", 0.5, 0.5, 0.5], ["F", "24e", 0.2558, 0, 0]], "relaxed_in": "r²SCAN", "starting_structure": "a calculated one from the Alexandria database"}, "values": {"bulk_modulus_GPa": 86.3, "shear_modulus_GPa": 33.2, "young_modulus_GPa": 88.2, "poisson_ratio": 0.33, "elastically_stable": true, "elastic_constants_GPa": {"C11": 222, "C12": 18.4, "C44": 11.9}, "density_g_per_cm3": 3.45, "hydrostatic_bulk_modulus_GPa": 86.3, "bulk_modulus_bounds_GPa": [86.3, 86.3], "shear_modulus_bounds_GPa": [18.5, 47.9], "universal_anisotropy_index": 8.0, "bulk_over_shear_modulus": 2.6, "young_moduli_along_x_y_z_GPa": [219, 219, 219], "linear_compressibilities_along_x_y_z_per_TPa": [3.86, 3.86, 3.86], "longitudinal_sound_speed_km_per_s": 6.15, "transverse_sound_speed_km_per_s": 3.1, "mean_sound_speed_km_per_s": 3.48, "debye_temperature_K": 387, "minimum_lattice_thermal_conductivity_W_per_m_K": 0.96}, "ground_state": {"method": "r²SCAN", "program": "dft", "energy_above_hull_meV_per_atom": 53, "magnetic_order": "none"}, "notes_on_the_results": {"notes": ["The crystal is so anisotropic that its polycrystal's shear modulus, and what follows from that, is only a rough guide."]}, "run_times": {"this_property": ["r²SCAN relaxation in a fixed cell for the elastic constants, 2 runs (8 atoms, 5×5×5 k-mesh, 3 steps): 18 to 19 s each on 4 vCPUs (AMD EPYC)."]}}